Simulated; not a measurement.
{"formula": "SrFe4Am3O12", "space_group": "Pm", "property": "band gap", "method": {"name": "HSE06, without phonons or spin–orbit coupling", "program": "our DFT code", "known_error": "We have no test on such magnets, and in our tests on four magnetic dioxides of actinides HSE06 missed the measured gap by 0.3 eV on average."}, "notes": ["The least direct gap is taken within one spin.", "With americium this gap may depend on the code: in our one test, of its diiodide, VASP's was 0.4 eV narrower than our DFT code's.", "HSE06 can hold up moments and open a false gap in a compound that is really a metal, as many with one d electron or a mixed valence are.", "HSE06 with spin–orbit coupling isn't set up here for magnets.", "Spin–orbit coupling, which is left out, splits a partly filled f shell, and may change this gap markedly.", "Coordinates of k are in the reciprocal axes of the conventional cell.", "The remaining notes are on the crystal's structure and ground state.", "Nearly all the compounds of Am from which the hull is built are copies of like elements' compounds, so a missing competing phase is likelier than usual.", "A partly filled 5f shell has several states in r²SCAN, and a calculation can end in one that is up to 0.1 eV per atom above the lowest, with another gap and another ranking of the magnetic orders. In our tests against measurement, r²SCAN bound trivalent americium too weakly, by about 0.8 eV for each Am atom, and tetravalent by 0.4. So it can make americium divalent where it really isn't.", "The ground state's moments on americium are the spins alone, without the orbital moments that spin–orbit coupling brings. In trivalent americium, the usual kind, the orbital moment cancels the spin, so americium may really have no moment.", "r²SCAN puts the filled 5f levels of americium too high and the empty ones too low, which can close a gap, and then makes its magnetic order unreliable.", "r²SCAN+U can choose the wrong magnetic order, or give one to a crystal that really has none."], "caution": "The crystal's structure or ground state is in some doubt; see the notes after the results.", "structure": {"cell": {"a": 5.463, "b": 7.761, "c": 5.565, "beta": 90.22}, "sites": [["Sr", "1a", 0.0032, 0, -0.0107], ["Fe", "2c", 0.0048, 0.2502, 0.5261], ["Fe", "2c", 0.5116, 0.25, 0.0213], ["Am", "1a", 0.5052, 0, 0.4795], ["Am", "1b", 0.0104, 0.5, 0.0678], ["Am", "1b", 0.5047, 0.5, 0.5623], ["O", "1a", 0.0893, 0, 0.5365], ["O", "1a", 0.458, 0, 0.0546], ["O", "1b", 0.5954, 0.5, -0.0119], ["O", "1b", 0.9301, 0.5, 0.5104], ["O", "2c", 0.2039, 0.2992, 0.8298], ["O", "2c", 0.314, 0.2924, 0.3293], ["O", "2c", 0.6886, 0.2149, 0.7041], ["O", "2c", 0.8136, 0.2343, 0.2203]], "relaxed_in": "r²SCAN+U (U = 2.5 eV on Fe)", "starting_structure": "a guess, made by putting other elements into another crystal's structure, with its cell estimated from like compounds, by learned potentials and a fit to DFT's volumes"}, "values": {"band_gap_eV": 0.64, "gap_type": "indirect", "valence_top_at": "Γ", "conduction_bottom_at": "zone-boundary point k = (0.5, 0.5, −0.5)", "least_direct_gap_eV": 0.68, "least_direct_gap_at": "zone-boundary point k = (0.5, 0, −0.5)", "band_gap_with_spin_orbit_eV": null, "sizes_of_the_largest_moments_within_atomic_spheres_μB": {"Am": 5.38, "Fe": 3.96}}, "ground_state": {"method": "r²SCAN+U", "program": "our DFT code", "energy_above_hull_meV_per_atom": 31, "band_gap_eV": 0.0, "band_gap_with_spin_orbit_eV": 0.0, "magnetic_order": "ferrimagnetic"}, "notes_on_the_results": {"notes": ["Both edges belong to the majority spin.", "The structure was relaxed as a metal's, since r²SCAN+U leaves it no gap.", "The remaining notes are on the crystal's structure and ground state.", "The crystal comes out as a metal with its U, which suits insulators: a U favours moments, and an order of charges or orbitals that would open a gap can be missed."]}, "run_times": {"this_property": ["Our DFT code, HSE06 single point with band energies, 3 runs (20 atoms, 64 k-points, spin-polarised): from 44 min (bands at 7 k-points) to 54 min (bands at 3 k-points) on 16 vCPUs, summing to 2.5 h.", "Our DFT code, PBEsol+U single point, 2 runs (20 atoms, 12 k-points, spin-polarised): 64 to 72 s each on 4 vCPUs (Intel Xeon).", "Our DFT code, PBEsol+U search for the lowest filling of the orbitals (20 atoms, 12 k-points, spin-polarised, light settings): 2.7 min on 4 vCPUs (Intel Xeon).", "Together these used 40 vCPU-hours."]}}